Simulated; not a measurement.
{"formula": "Cu2O(PO4)", "space_group": "Pnnm", "property": "band gap", "method": {"name": "HSE06, without phonons or spin–orbit coupling", "program": "dft", "known_error": "In our tests on nine magnetic oxides of copper, HSE06's gap was always wider than the measured one, by 1.4 eV on average."}, "notes": ["Whether the gap is direct is judged in the zone of the magnetic cell, which is twice as large as the crystal's primitive cell and folds its bands.", "HSE06 can hold up moments and open a false gap in a compound of more than divalent copper that is really a metal.", "The remaining notes are on the crystal's structure and ground state.", "r²SCAN can choose the wrong magnetic order, or give one to a crystal that really has none."], "caution": "The crystal's structure or ground state is in some doubt; see the notes after the results.", "values": {"band_gap_eV": 1.57, "gap_type": "direct", "least_direct_gap_eV": 1.57, "sizes_of_the_largest_moments_within_atomic_spheres_μB": {"Cu": 0.73, "O": 0.12}}, "structure": {"cell": {"a": 7.959, "b": 8.49, "c": 5.682}, "sites": [["Cu", "4e", 0, 0, 0.246], ["Cu", "4g", 0.3485, 0.1118, 0], ["P", "4g", 0.2732, 0.7482, 0], ["O", "4g", 0.1198, 0.0827, 0], ["O", "4g", 0.3705, 0.5852, 0], ["O", "4g", 0.4075, 0.8816, 0], ["O", "8h", 0.1686, 0.7578, 0.2226]], "relaxed_in": "r²SCAN", "starting_structure": "a calculated one from the Alexandria database"}, "ground_state": {"method": "r²SCAN", "program": "dft", "energy_above_hull_meV_per_atom": 38, "band_gap_eV": 0.26, "magnetic_order": "antiferromagnetic"}, "notes_on_the_results": {"notes": ["The remaining notes are on the crystal's structure and ground state.", "In its magnetic order, a distortion shifts atoms by up to 0.01 Å, which is averaged out in the structure that is given."]}, "run_times": {"this_property": ["HSE06 single point with band energies, 3 runs (64 atoms, 8 k-points, spin-polarised): from 2.3 min (bands at 5 k-points) to 3.1 min (bands at 10 k-points) on 32 vCPUs (AMD EPYC), summing to 8.2 min."]}}